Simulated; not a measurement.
{"material": "amorphous Ti₀.₉Si₀.₁O₂ on GaN", "family": "amorphous insulators on GaN and silicon carbide", "design": {"channel": "GaN", "host": "Ti", "guest": "Si", "share": 0.1, "nitrogen": 0}, "what": "one cell of amorphous Ti₀.₉Si₀.₁O₂", "formula": "Ti32O72Si4", "method": "Quenched from the melt with the learned potential PET-MAD, which also gave the vibrations, and relaxed with its cell in r²SCAN (our DFT code). The gap with vibrations is from one snapshot, so its difference from the gap at rest is noisy. A gap is at Γ. It passes over one filled level for every 20 anions, and up to as many empty ones that are spread over fewer than ten atoms. The number of empty levels that are passed over is 2 in r²SCAN, 0 in HSE06, and in dielectric-dependent PBE0 0 at rest and 1 in the snapshot. So those four gaps may not all end on the same level. With no empty level passed over in each, and the same filled ones, the gaps would be 3.51, 4.77, 5.68 and 5.33 eV. Our DFT code is version 0.2.0, and VASP is version 6.6.1, in our patched build r10. PET-MAD gives forces in two ways, as the gradient of its energy and by a quicker direct prediction, which needn't agree with it. This cell was quenched with the gradient, and the glasses in the method's own check against measurements with the direct forces. The optical permittivity is from r²SCAN in VASP.", "check_against_measurements": {"summary": "Barriers for holes were compared with 18 photoemission values from three groups, mostly of simple oxides on GaN. A change of insulator within one group's values was 0.63 eV off, against 1.03 eV for predicting no change, but among the metal oxides alone it was hardly better than predicting no change. Barriers for electrons failed the same check (1.6 eV off, no better than no change), and oxynitrides, the interface's own dipole and the other properties are unchecked.", "properties": {"barrier for holes": {"bar": "missed, with an error in a change of 0.63 eV, where 0.5 was allowed and predicting no change gives 1.03", "least_change_taken_as_resolved": "0.65 eV"}}, "failed": {"barrier for electrons": "an error in a change of 1.63 eV, against a bar of 0.50 and 1.60 for predicting no change"}}, "known_limit": "Against 12 measured cases on GaN and SiC, ten of this method's conduction edges were within about 0.8 eV, as often high as low. MgO's was about 3 eV too low, and that of an oxide of Al and Ti 1.5 eV too high. So a change in the barrier for electrons between insulators was no better than predicting none.", "caveats": ["By our own rule, a cell is partly crystallised if its cations' strongest Bragg peak is over half a perfect crystal's. Glassy ones have 0.15 to 0.4 of it, and some lie between.", "The hybrid's gaps of these glasses can miss those of real films by about 2 eV either way. Silica's is 9.9 eV against a measured 8.9 (Afanas'ev and Stesmans, 2000), and MgO's barriers on GaN are 2.3 eV for holes and 0.1 for electrons, against a measured 1.2 and 2.8 (Supardan and colleagues, 2019)."], "quench_ps": 14.4, "partly_crystallised": false, "density_g_cm3": 2.879, "optical_permittivity_zz": 3.779, "gap_ev": {"r2scan": 3.655, "hse06": 4.77, "dielectric_dependent_pbe0": 5.684, "dielectric_dependent_pbe0_with_vibrations": 5.425}, "cations": {"Si": {"anions_around": 4.0, "median_bond_angstrom": 1.627}, "Ti": {"anions_around": 4.75, "median_bond_angstrom": 1.862}}, "largest_force_left_ev_angstrom": 0.044, "structure_from_learned_potential": {"lattice_angstrom": [[11.74, 0.0, 0.0], [0.0, 11.74, 0.0], [0.0, 0.0, 11.74]], "sites_fractional": [["Ti", 0.7225, 0.8737, 0.3098], ["O", 0.8914, 0.6514, 0.5348], ["O", 0.9663, 0.7716, 0.1075], ["Ti", 0.3623, 0.9715, 0.4463], ["O", 0.8382, 0.9429, 0.234], ["O", 0.6298, 0.8583, 0.6531], ["O", 0.5336, 0.7419, 0.8069], ["Ti", 0.4158, 0.3121, 0.5138], ["O", 0.6271, 0.4117, 0.7379], ["O", 0.6056, 0.3857, 0.3103], ["O", 0.4264, 0.6205, 0.3054], ["O", 0.7865, 0.737, 0.3353], ["O", 0.2518, 0.2971, 0.8272], ["O", 0.4558, 0.9031, 0.5385], ["Ti", 0.0669, 0.6565, 0.0799], ["Si", 0.9404, 0.7636, 0.5937], ["Ti", 0.884, 0.349, 0.4721], ["O", 0.5881, 0.0074, 0.8724], ["Ti", 0.6887, 0.4888, 0.6153], ["Ti", 0.4718, 0.8345, 0.6823], ["O", 0.7073, 0.9481, 0.4448], ["Ti", 0.406, 0.2628, 0.8262], ["Ti", 0.6304, 0.3848, 0.9128], ["O", 0.1406, 0.9514, 0.7108], ["O", 0.1556, 0.1747, 0.3017], ["O", 0.3769, 0.824, 0.1741], ["O", 0.0293, 0.2952, 0.4781], ["Ti", 0.9791, 0.9041, 0.1861], ["O", 0.789, 0.4053, 0.898], ["O", 0.4821, 0.2098, 0.4234], ["O", 0.3195, 0.6775, 0.8902], ["O", 0.6763, 0.1694, 0.2555], ["Ti", 0.5665, 0.5281, 0.3535], ["Ti", 0.8766, 0.6209, 0.3829], ["O", 0.0435, 0.0347, 0.1291], ["Ti", 0.0447, 0.6019, 0.7827], ["O", 0.2323, 0.6305, 0.4089], ["O", 0.2058, 0.862, 0.9449], ["O", 0.0553, 0.8056, 0.5271], ["Ti", 0.1325, 0.7525, 0.3908], ["Si", 0.3137, 0.6366, 0.7546], ["O", 0.8257, 0.4077, 0.6106], ["Si", 0.4518, 0.9982, 0.8851], ["Ti", 0.6213, 0.254, 0.6722], ["Ti", 0.1595, 0.1309, 0.1526], ["Ti", 0.8751, 0.3517, 0.7865], ["O", 0.428, 0.0037, 0.3121], ["Ti", 0.145, 0.194, 0.4551], ["O", 0.2407, 0.8699, 0.4478], ["O", 0.6044, 0.344, 0.5401], ["Ti", 0.3199, 0.7801, 0.0233], ["Ti", 0.6569, 0.668, 0.8379], ["Ti", 0.134, 0.2498, 0.9115], ["O", 0.6327, 0.3175, 0.0527], ["Ti", 0.6341, 0.2528, 0.3794], ["O", 0.2667, 0.2878, 0.4996], ["O", 0.185, 0.6033, 0.7196], ["O", 0.4183, 0.9173, 0.9928], ["O", 0.8595, 0.8711, 0.619], ["O", 0.1438, 0.0997, 0.9259], ["O", 0.594, 0.5444, 0.9278], ["O", 0.3621, 0.7233, 0.6609], ["O", 0.0849, 0.8612, 0.2899], ["O", 0.7769, 0.23, 0.7452], ["O", 0.2886, 0.0571, 0.1367], ["O", 0.7713, 0.7706, 0.8769], ["O", 0.0508, 0.6257, 0.9311], ["O", 0.3917, 0.1232, 0.8899], ["O", 0.1617, 0.2806, 0.0737], ["O", 0.2073, 0.7054, 0.1071], ["Ti", 0.7145, 0.9657, 0.6005], ["O", 0.6461, 0.5638, 0.4794], ["O", 0.4023, 0.9387, 0.7699], ["O", 0.7821, 0.2433, 0.4403], ["O", 0.8636, 0.4659, 0.3727], ["O", 0.4459, 0.2635, 0.6702], ["O", 0.0518, 0.0673, 0.5069], ["O", 0.5278, 0.0838, 0.1006], ["O", 0.5932, 0.8432, 0.2218], ["O", 0.9739, 0.9139, 0.888], ["O", 0.754, 0.122, 0.9918], ["O", 0.3935, 0.5258, 0.7779], ["O", 0.27, 0.4528, 0.2701], ["O", 0.0169, 0.6565, 0.3376], ["O", 0.9959, 0.2772, 0.8532], ["O", 0.0735, 0.5081, 0.1339], ["Ti", 0.7061, 0.1052, 0.849], ["Ti", 0.4214, 0.5403, 0.9351], ["O", 0.4545, 0.6685, 0.0497], ["O", 0.2618, 0.0692, 0.5222], ["O", 0.6188, 0.6107, 0.2337], ["O", 0.9717, 0.4776, 0.7516], ["Ti", 0.4238, 0.9822, 0.1596], ["O", 0.6379, 0.1043, 0.6284], ["Ti", 0.1438, 0.9608, 0.5564], ["Ti", 0.6518, 0.1726, 0.1039], ["Ti", 0.2047, 0.4315, 0.131], ["Si", 0.3242, 0.5416, 0.3609], ["O", 0.4568, 0.379, 0.9216], ["O", 0.9683, 0.7347, 0.7277], ["O", 0.2995, 0.4863, 0.0282], ["O", 0.7116, 0.6126, 0.7063], ["Ti", 0.1213, 0.9565, 0.8654], ["O", 0.5873, 0.2295, 0.8381], ["O", 0.7895, 0.9974, 0.7654], ["Ti", 0.8635, 0.8619, 0.7975], ["Ti", 0.5051, 0.7127, 0.1916], ["O", 0.4119, 0.4668, 0.4436]]}, "structure_after_r2scan": {"lattice_angstrom": [[11.76, 0.031, -0.025], [0.031, 11.661, 0.092], [-0.025, 0.092, 11.76]], "sites_fractional": [["Ti", 0.7218, 0.8763, 0.3063], ["O", 0.8884, 0.6574, 0.536], ["O", 0.9691, 0.7743, 0.1079], ["Ti", 0.3635, 0.9747, 0.447], ["O", 0.84, 0.9454, 0.234], ["O", 0.6314, 0.8556, 0.6546], ["O", 0.5325, 0.7426, 0.8114], ["Ti", 0.4153, 0.3127, 0.5153], ["O", 0.6279, 0.41, 0.7376], ["O", 0.6052, 0.381, 0.3097], ["O", 0.4294, 0.6205, 0.3017], ["O", 0.7839, 0.7377, 0.3323], ["O", 0.2507, 0.3021, 0.8284], ["O", 0.458, 0.9073, 0.5399], ["Ti", 0.0681, 0.6574, 0.0789], ["Si", 0.9409, 0.769, 0.593], ["Ti", 0.8838, 0.3486, 0.4741], ["O", 0.5864, 0.0053, 0.8729], ["Ti", 0.6875, 0.4883, 0.6131], ["Ti", 0.4726, 0.8343, 0.684], ["O", 0.7045, 0.9454, 0.4428], ["Ti", 0.4044, 0.2646, 0.827], ["Ti", 0.6308, 0.3809, 0.9144], ["O", 0.1392, 0.9484, 0.711], ["O", 0.1581, 0.176, 0.3043], ["O", 0.3767, 0.8212, 0.173], ["O", 0.0291, 0.2961, 0.4808], ["Ti", 0.9805, 0.907, 0.185], ["O", 0.7888, 0.4025, 0.9004], ["O", 0.4801, 0.2081, 0.4273], ["O", 0.3189, 0.6781, 0.888], ["O", 0.6725, 0.1614, 0.2612], ["Ti", 0.5687, 0.5255, 0.35], ["Ti", 0.8761, 0.6233, 0.3856], ["O", 0.0431, 0.0394, 0.1258], ["Ti", 0.0448, 0.6034, 0.782], ["O", 0.235, 0.6318, 0.406], ["O", 0.204, 0.8617, 0.9463], ["O", 0.0559, 0.8086, 0.5262], ["Ti", 0.1341, 0.7558, 0.3906], ["Si", 0.3126, 0.6362, 0.7539], ["O", 0.8249, 0.4063, 0.6118], ["Si", 0.4505, 0.9972, 0.8843], ["Ti", 0.6205, 0.2529, 0.674], ["Ti", 0.1602, 0.1319, 0.1564], ["Ti", 0.8726, 0.3513, 0.7872], ["O", 0.4286, 0.0009, 0.3114], ["Ti", 0.1464, 0.1952, 0.4569], ["O", 0.2428, 0.8717, 0.45], ["O", 0.6029, 0.3441, 0.541], ["Ti", 0.319, 0.7784, 0.0221], ["Ti", 0.6569, 0.6664, 0.8364], ["Ti", 0.1339, 0.2509, 0.9114], ["O", 0.6344, 0.3142, 0.0561], ["Ti", 0.6329, 0.2478, 0.3829], ["O", 0.2661, 0.2907, 0.5018], ["O", 0.1845, 0.6025, 0.7175], ["O", 0.4174, 0.9161, 0.993], ["O", 0.8609, 0.8778, 0.6177], ["O", 0.1465, 0.1001, 0.9189], ["O", 0.594, 0.5418, 0.9265], ["O", 0.3633, 0.7236, 0.6603], ["O", 0.0886, 0.8661, 0.2887], ["O", 0.7755, 0.2273, 0.7493], ["O", 0.2884, 0.0569, 0.1369], ["O", 0.7724, 0.767, 0.8761], ["O", 0.0542, 0.629, 0.9295], ["O", 0.3906, 0.1232, 0.8891], ["O", 0.1609, 0.2792, 0.0733], ["O", 0.2088, 0.7017, 0.1079], ["Ti", 0.7124, 0.9651, 0.5981], ["O", 0.6499, 0.5626, 0.4739], ["O", 0.4012, 0.9383, 0.7696], ["O", 0.7823, 0.2428, 0.4415], ["O", 0.8643, 0.4675, 0.3751], ["O", 0.4454, 0.2646, 0.6719], ["O", 0.0525, 0.0672, 0.5051], ["O", 0.5269, 0.084, 0.0991], ["O", 0.5942, 0.8456, 0.2151], ["O", 0.9719, 0.916, 0.8888], ["O", 0.7537, 0.1147, 0.9974], ["O", 0.3925, 0.524, 0.7778], ["O", 0.2731, 0.4535, 0.2679], ["O", 0.016, 0.6616, 0.3426], ["O", 0.9949, 0.2768, 0.8532], ["O", 0.0736, 0.5076, 0.1344], ["Ti", 0.7057, 0.1029, 0.8542], ["Ti", 0.4215, 0.5396, 0.9348], ["O", 0.454, 0.6654, 0.0486], ["O", 0.2625, 0.0714, 0.5241], ["O", 0.621, 0.6087, 0.2303], ["O", 0.9672, 0.4812, 0.7547], ["Ti", 0.4244, 0.9798, 0.1593], ["O", 0.638, 0.1055, 0.6227], ["Ti", 0.146, 0.9615, 0.557], ["Ti", 0.6525, 0.1684, 0.1083], ["Ti", 0.205, 0.4308, 0.1303], ["Si", 0.3265, 0.5426, 0.358], ["O", 0.4581, 0.3773, 0.9237], ["O", 0.9689, 0.7382, 0.7269], ["O", 0.2964, 0.4849, 0.0244], ["O", 0.7061, 0.6134, 0.7026], ["Ti", 0.1193, 0.9562, 0.8641], ["O", 0.587, 0.2278, 0.8402], ["O", 0.7855, 0.9965, 0.7663], ["Ti", 0.8629, 0.8622, 0.7981], ["Ti", 0.5075, 0.713, 0.1878], ["O", 0.4138, 0.4669, 0.4417]]}, "run_times": ["r²SCAN and HSE06 on the channel's crystal in our DFT code (4 atoms): 11 s on 16 vCPUs (Intel Xeon).", "melt and quench of the insulator on the channel with PET-MAD, 10 runs (288 atoms): 1,422 to 3,079 s each on 16 vCPUs (AMD EPYC, Intel Xeon).", "r²SCAN relaxation of the stack in our DFT code, 10 runs (378 atoms): 471 to 1,401 s each on 16 vCPUs (AMD EPYC, Intel Xeon).", "melt, quench and vibrations of the glass with PET-MAD, on its energy's gradient, 6 runs (108 atoms): 4,303 to 5,772 s each on 4 vCPUs (AMD EPYC).", "r²SCAN relaxation of the glass in our DFT code, 6 runs (108 atoms): 199 to 371 s each on 16 vCPUs (AMD EPYC, Intel Xeon).", "levels of the glass in our DFT code, once with HSE06 and twice with dielectric-dependent PBE0, 6 runs (108 atoms): 349 to 1,099 s each on 16 vCPUs (AMD EPYC, Intel Xeon)."]}